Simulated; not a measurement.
{"formula": "DyMn2O5", "space_group": "Pbam", "property": "band gap and magnetic moments under pressure", "method": {"name": "r²SCAN+U (U = 1.7 eV on Mn), from cells of slightly less and more volume with the shape and atoms relaxed, at 0 K", "program": "our DFT code", "known_error": "In our tests of r²SCAN on nine mostly stiff crystals without moments, the gap's dE/d ln V was on average 1.0 eV from the measured one and its dE/dP 7 meV per GPa, though a soft crystal's error per GPa can be many times that, and those tests say nothing of a magnet's slopes; none of those tests used our PAW files with 4f in the core."}, "notes": ["With 4f held in the core, the band edges are those of the other electrons, and the real crystal may have a 4f level between them.", "The remaining notes are on the crystal's structure and ground state.", "Dy is calculated as trivalent, with its 4f electrons held in the core, so their moment and levels are left out. Its PAW file is pslibrary's, regenerated with an added f projector that was set by agreement with VASP.", "In our tests on oxides, the gap in r²SCAN with a U missed measured ones by 0.5 eV on average, and was about as often too wide as too narrow.", "r²SCAN+U can choose the wrong magnetic order, or give one to a crystal that really has none."], "structure": {"cell": {"a": 7.243, "b": 8.485, "c": 5.684}, "sites": [["Dy", "4g", 0.1369, 0.3287, 0], ["Mn", "4e", 0, 0, 0.2546], ["Mn", "4h", 0.0869, 0.6509, 0.5], ["O", "4f", 0, 0.5, 0.271], ["O", "4g", 0.163, 0.056, 0], ["O", "4h", 0.1513, 0.0676, 0.5], ["O", "8i", 0.1055, 0.7939, 0.2423]], "relaxed_in": "r²SCAN+U (U = 1.7 eV on Mn)", "starting_structure": "a calculated one from the Materials Project"}, "values": {"gap_slope_with_pressure_meV_per_GPa": 6.6, "gap_slope_with_log_volume_eV": -1.13, "least_direct_gap_slope_with_log_volume_eV": -1.05, "log_moment_slope_with_log_volume": 0.29, "hydrostatic_bulk_modulus_GPa": 172}, "ground_state": {"method": "r²SCAN+U", "program": "our DFT code", "energy_above_hull_meV_per_atom": 0, "band_gap_eV": 1.76, "magnetic_order_without_4f_moments": "antiferromagnetic"}, "notes_on_the_results": {"notes": ["With 2% less and more volume (steps of 0.02 in ln V), and the shape and atoms relaxed, in the same magnetic order, the pressure changes by +3.57 and −3.32 GPa, which is a bulk modulus of 172 GPa. Each 1% of volume changes a by 0.58%, b by 0.22% and c by 0.20%.", "The r²SCAN+U gap changes by +23 meV when squeezed and by −23 meV when stretched, so dE/d ln V is −1.13 eV and dE/dP is 6.6 meV per GPa.", "The least direct gap changes by +21 meV when squeezed and by −21 meV when stretched, so its dE/d ln V is −1.05 eV and its dE/dP is 6.1 meV per GPa.", "The integral of the spin density's size, which is 0.92 μB per atom, changes by −0.56% when squeezed and by +0.59% when stretched, so d ln m/d ln V is 0.29."]}, "run_times": {"this_property": ["Our DFT code, r²SCAN+U relaxation in a fixed cell, 6 runs (64 atoms, 64 k-points, spin-polarised): from 2.1 min (2 steps) to 4.1 min (4 steps) on 16 vCPUs (AMD EPYC), summing to 18 min.", "Our DFT code, r²SCAN+U single point with band energies, 3 runs (64 atoms, 64 k-points, spin-polarised): from 1.7 min (bands at 28 k-points) to 2.5 min (bands at 26 k-points) on 16 vCPUs (AMD EPYC), summing to 6.1 min.", "Together these used 6.5 vCPU-hours."]}}